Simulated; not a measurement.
{"formula": "Ba2Ni", "space_group": "P4_2/mnm", "property": "relaxed structure and formation energy", "method": {"name": "r²SCAN", "program": "dft", "known_error": "On alloys and other crystals with few anions or none in our tests, it missed measured formation enthalpies by 0.05 eV per atom and volumes by 1.5% on average. Its competing phases and elements may have used any of our builds. Put on one zero, their energies agreed within 0.13 meV per atom in nine of ten, but about one magnetic run in fifty ended in another state."}, "notes": ["A learned potential took the relaxation's first steps, and DFT finished it. No distortion of lower symmetry was looked for, except any that an order of spins or orbitals brings, so the crystal may be unstable against one.", "The hull is built from a list of measured and predicted phases of these elements, in the same method. Most of those were relaxed by a learned potential and then loosely by DFT, which in a few left the potential's cell as it was.", "In our tests the cohesive energies of 22 transition metals missed by 0.4 eV per atom on average, and a compound carries its elements' errors in proportion.", "The states at the Fermi level are averaged over about 0.1 eV.", "The formation energy is relative to bcc Ba and ferromagnetic fcc Ni."], "structure": {"cell": {"a": 7.384, "c": 4.567}, "sites": [["Ba", "4f", 0.3004, 0.3004, 0], ["Ni", "2a", 0, 0, 0]], "relaxed_in": "r²SCAN", "before_relaxation": {"source": "a calculated one from the Open Quantum Materials Database", "space_group": "P4_2/mnm", "cell": {"a": 7.423, "c": 4.608}, "sites": [["Ba", "4f", 0.2989, 0.2989, 0], ["Ni", "2a", 0, 0, 0]]}}, "values": {"formation_energy_eV_per_atom": 0.09, "energy_above_hull_meV_per_atom": 100, "cohesive_energy_eV_per_atom": 2.82, "band_gap_eV": 0.0, "states_at_fermi_level_per_eV_per_atom": 0.39, "unenhanced_sommerfeld_coefficient_mJ_per_K2_per_mol_of_atoms": 0.92, "density_g_per_cm3": 4.45, "volume_Å3_per_atom": 41.5, "magnetic_order": "none", "dimensions_of_bonding": 3, "is_polar": false, "nearest_neighbours_Å": {"Ba–Ni": 3.09}, "neighbours": {"Ba": "3 Ni (2 at 3.09 and 1 at 3.14 Å) [distorted trigonal plane]", "Ni": "6 Ba (4 at 3.09 and 2 at 3.14 Å) [octahedron, angles 85 to 95°]"}, "energy_above_that_mixture_meV_per_atom": 100}, "notes_on_the_results": {"notes": ["Another structure of this formula, one from Alexandria in space group C2/m, lies 70 meV per atom below the crystal. That structure has a formation energy of 0.020 eV per atom and 44.8 Å³ per atom, and is listed with 6 atoms in its primitive cell. On its own mesh of k-points, that structure's gap is zero in r²SCAN.", "No lower state came from starting with parallel spins."]}, "run_times": {"relaxation_and_ground_state": ["The learned potential PET-OMat, first guess at the structure, which DFT may not use (6 atoms): 7 s on 4 vCPUs (AMD EPYC).", "r²SCAN single point, 4 runs (6 atoms): from 6 s (128 k-points, light settings) to 19 s (128 k-points, spin-polarised, light settings) on 4 vCPUs, summing to 50 s.", "r²SCAN relaxation (6 atoms, 144 k-points, 4 steps): 14 s on 4 vCPUs (Intel Xeon).", "r²SCAN relaxation (6 atoms, 350 k-points, 4 steps): 10 s on 16 vCPUs (Intel Xeon).", "r²SCAN single point with band energies (6 atoms, 180 k-points, bands at 118 k-points): 16 s on 4 vCPUs (Intel Xeon).", "Together these used 8.5 vCPU-minutes."]}}